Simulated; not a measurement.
{"kind": "the pinning of a ferroelectric domain wall by a point defect", "material": "PbTiO₃", "phase": "the tetragonal perovskite (P4mm), whose non-polar parent is cubic", "condition": "on its own relaxed lattice", "wall": "head-to-tail 90° wall on (101)", "defect": "Hf in place of Ti, neutral", "site": "at (0.5, 0.5, 0.5) of the non-polar parent's cell", "method": "Plane-wave PAW DFT at 0 K, with no applied field and no zero-point energy, in our DFT code, whose builds are named with the runs below. The main method is r²SCAN+rVV10, on whose forces the structures were relaxed. The periodic cell has 260 sites and two walls, and is 37 Å long. Its vectors are held at the clean cell's for each place. The defect repeats every 9.6 Å along the wall, one to 89 Å², and every energy is for that area. One wall was put at 7 places, 1.4 Å apart. At each, the defect began on its own site, wherever the switching had carried that, and its diffusion wasn't searched. Deep in a domain the defect lies 10.0 Å or more from either wall. Each time DFT relaxed it, the learned potential PET-MAD then relaxed 11 shaken copies, and DFT tried the lowest other forms that it found, and those from the wall's other places, if any. These walls slide easily, so each was held in place by one weighted sum of the polar shifts about it, with steps that PET-MAD proposed, and the barriers are read from those seven energies, which makes them lower bounds. At the lowest place the wall was then let go. The values in r²SCAN, PBEsol, LDA and HSE06 are single points on the main method's structures, which tend to agree better than separate relaxations would. In one test such points' barriers in the LDA and HSE06 changed by 15 mJ/m² with the cell's length, which is more than this wall's whole barrier, so those aren't given. Our DFT code's energies are on a shifted 2×2×1 k-mesh, at a cutoff of 540 eV (510 in HSE06). Its search for lower electronic states was on for each of those points, which were closed shells, without spin.", "numerical_checks": "For 55 cases in AlN, GaN and ZnO, a cell of 1.5 or 2 times the area, with longer columns, changed 54 bindings by 0.012 eV on average (7% of their mean size, and 0.15 eV at most, though some under 0.04 eV rose by half or more), and one by 0.22 eV, or 46% (GaN's N vacancy with a charge of +3, which took another form in the wider cell). But the barrier through the defect, less the clean wall's, fell in 46 of the 47 that have one, on average by about 100% of its mean size, and in nine enough to change its sign. For three defects in PbTiO₃, at 2.25 times the area, those two changes were 27% and 87%. For six at HfO₂'s Pbca wall, at twice the area, they were 7% and 104%, and for a charged vacancy the second changed sign. At another of HfO₂'s (010) walls three bindings fell by 8 to 38%, most for a charged vacancy that had held the wall partway through a step. So barriers, and such bindings, hold only for the cell that is named. Other walls of fluorites, and the niobates, hadn't been compared so. In 16 cases VASP's bindings on the same structures differed by 4% on average. Three times as many shaken copies changed none of 15 defects in AlN, HfO₂ and PbTiO₃ by over 1 meV, but shakes can miss a lower form altogether. Only fluorites can have had such starts, and the method says if they did. ", "series": ["The head-to-tail 90° wall on (101), in PbTiO₃, on its own relaxed lattice, with a defect at (0.5, 0.5, 0.5) of the non-polar parent's cell, in a supercell of 260 sites, changing the defect"], "lab_check": "No measured barrier or binding energy was found, nor any directly measured wall energy, so those are unchecked. The check on walls' widths was missed. In the main method PbTiO₃'s 90° wall has a width 2ξ of 3.5 Å, against 10 to 15 Å imaged at room temperature (65 to 77% less), and its energy of 70 mJ/m² is 40% above an estimate from those images (both as quoted in arXiv:cond-mat/0109257). Its 180° wall on SrTiO₃'s lattice goes from −90% to +90% in 1.4 cells, against 2 to 3 (arXiv:2209.01912). BaTiO₃'s 90° wall couldn't be compared, since its unstrained tetragonal phase is unstable at 0 K. PbTiO₃'s c/a is 1.086 in the main method and 1.167 in plain r²SCAN, against 1.064 at room temperature (2 and 10% more; doi:10.1107/S2052520616005114). Fe paired with an oxygen vacancy pins walls more than Nb does, as the hardening of PZT suggests (PMC5458888).", "frame": "The wall lies in the xy plane, with the domain A above it and B below, and a step moves it upwards, so that B grows. From the non-polar parent, A's cations are shifted against its anions towards +x, and B's towards −x, and at a 90° wall both towards +z as well. A row is a line of atoms along x.", "meanings": "The binding energy is how far the lowest of the wall's places lies below the defect deep in the domain that it prefers. It's about zero or negative for a defect that repels the wall. The highest climb is the largest rise from any place to a later one as the wall passes, where steps beyond those calculated are taken to have the clean barrier.", "binding_energy_eV": {"r²SCAN+rVV10": 0.128, "r²SCAN": 0.132, "PBEsol": 0.119, "LDA": 0.137, "HSE06": 0.163}, "energy_deep_in_B_less_that_deep_in_A_eV": {"r²SCAN+rVV10": 0.0, "r²SCAN": 0.001, "PBEsol": 0.001, "LDA": 0.004, "HSE06": 0.003}, "clean_wall's_barrier_eV": {"r²SCAN+rVV10": 0.043, "r²SCAN": 0.047, "PBEsol": 0.047}, "highest_climb_to_pass_the_defect_upwards_and_downwards_eV": {"r²SCAN+rVV10": [0.171, 0.171], "r²SCAN": [0.179, 0.179], "PBEsol": [0.167, 0.166]}, "as_the_wall_passes": {"states": ["defect deep in A", "wall 4.3 Å below the defect", "wall 2.9 Å below the defect", "wall 1.5 Å below the defect", "wall 0.1 Å below the defect", "wall 1.1 Å above the defect", "wall 2.7 Å above the defect", "wall 4.2 Å above the defect", "defect deep in B"], "energies_eV": {"r²SCAN+rVV10": [0.0, -0.01, -0.002, -0.099, -0.109, -0.053, -0.038, 0.0], "r²SCAN": [0.0, -0.009, 0.002, -0.101, -0.111, -0.132, -0.052, 0.001], "PBEsol": [0.0, -0.008, 0.008, -0.091, -0.097, -0.119, -0.042, -0.034, 0.001], "LDA": [0.0, 0.0, -0.101, -0.137, -0.032, 0.004], "HSE06": [0.0, -0.006, -0.118, -0.163, -0.039, 0.003]}}, "in_r²SCAN+rVV10": {"clean_wall_energy_mJ_per_m2": 69, "single_domain": {"lattice_Å": {"a": 3.875, "c": 4.21}, "change_of_polarisation_as_the_wall_passes_by_Berry_phases_µC_per_cm2": 142.2}, "deep_in_A": {"Hf in place of Ti": {"distances_to_the_nearest_counter_ions_Å": [1.95, 2.05, 2.05, 2.05, 2.07, 2.36], "Bader_charge": 2.66}, "furthest_move_of_a_host_atom": "O, by 0.14 Å"}, "deep_in_B": {"Hf in place of Ti": {"distances_to_the_nearest_counter_ions_Å": [1.95, 2.05, 2.05, 2.05, 2.07, 2.36], "Bader_charge": 2.66}, "furthest_move_of_a_host_atom": "O, by 0.14 Å"}, "at_the_lowest_of_the_wall's_places": {"Hf in place of Ti": {"distances_to_the_nearest_counter_ions_Å": [1.99, 2.03, 2.04, 2.04, 2.1, 2.26], "Bader_charge": 2.68}, "furthest_move_of_a_host_atom": "O, by 0.17 Å"}}, "from_the_last_filled_level_to_the_first_empty_one_on_the_k-mesh_deep_in_A_deep_in_B_and_at_the_lowest_place_eV": {"r²SCAN+rVV10": [2.38, 2.38, 2.38], "HSE06": [3.28, 3.28, 3.28], "with_the_walls_and_no_defect": {"r²SCAN+rVV10": 2.36, "HSE06": 3.27}}, "structure_in_r²SCAN+rVV10": {"about": "The atoms within 3.9 Å of the defect at the lowest of the wall's places, in Å from it.", "atoms": ["Hf 0.000 0.000 0.000", "O -1.491 0.000 1.316", "O 1.573 0.000 1.277", "O 0.134 -2.023 -0.249", "O 0.134 2.024 -0.249", "O -1.248 0.000 -1.690", "O 1.605 0.000 -1.595", "Pb -0.068 -2.003 -2.751", "Pb -0.068 2.004 -2.751", "Pb 2.772 -1.984 0.192", "Pb 2.772 1.984 0.192", "Pb -3.040 1.928 0.176", "Pb -3.040 -1.928 0.176", "Pb 0.305 -1.957 3.052", "Pb 0.305 1.957 3.052", "Ti -0.044 -3.896 0.068", "Ti -0.044 3.896 0.067"]}, "run_times": ["r²SCAN+rVV10 relaxation of the unit cell in our DFT code, with starts or steps proposed by the learned potential PET-MAD, and its Berry phases (5 atoms): 31 s on 8 vCPUs (AMD EPYC).", "r²SCAN+rVV10 relaxations and elastic bands of a clean wall in our DFT code, with starts or steps proposed by the learned potential PET-MAD (65 atoms): 1,743 s on 8 vCPUs (AMD EPYC).", "r²SCAN+rVV10 single points in our DFT code, with a search for lower electronic states (65 atoms): 338 s on 8 vCPUs (AMD EPYC).", "r²SCAN+rVV10 relaxations of the clean wall in the defect's cell, in our DFT code, with starts or steps proposed by the learned potential PET-MAD (260 atoms): 1,475 s on 32 vCPUs (AMD EPYC).", "r²SCAN+rVV10 relaxations of the defect with the wall at one place, in our DFT code, with starts or steps proposed by the learned potential PET-MAD, 10 runs (260 atoms): 403 to 2,358 s each on 16 vCPUs (AMD EPYC, AMD EPYC 9755, Intel Xeon, Intel Xeon 6975P-C, Intel Xeon Platinum 8259CL).", "r²SCAN+rVV10 relaxations in our DFT code, where the defect's forms at the wall's places differed, from each other's: 5 s on 16 vCPUs (AMD EPYC).", "r²SCAN+rVV10 single points in our DFT code, with a search for lower electronic states, 2 runs (260 atoms): 1,454 to 5,760 s each on 16 vCPUs (AMD EPYC, Intel Xeon).", "r²SCAN single points in our DFT code, with a search for lower electronic states, 2 runs (260 atoms): 1,357 to 3,211 s each on 16 vCPUs (AMD EPYC).", "PBEsol single points in our DFT code, with a search for lower electronic states, 2 runs (260 atoms): 357 to 2,698 s each on 16 vCPUs (AMD EPYC, Intel Xeon).", "LDA single points in our DFT code, with a search for lower electronic states, 2 runs (260 atoms): 306 to 789 s each on 16 vCPUs (AMD EPYC).", "HSE06 single points in our DFT code, with a search for lower electronic states (260 atoms): 188 s on one H200.", "HSE06 single points in our DFT code, with a search for lower electronic states (260 atoms): 353 s on one H100."]}